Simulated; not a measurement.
{"formula": "Ti6IrZn5", "space_group": "Cmmm", "property": "orbital make-up of the electronic states", "method": {"name": "r²SCAN, with Löwdin's projections of the states", "program": "our DFT code", "known_error": "In our tests on 61 crystals, our DFT code and VASP agreed within 0.05 eV on a centre and 1 point on a share nine times in ten, but another choice of orbitals often changes a share by 10 to 60% of itself, and typically moves a centre by 0.1 eV, or by 0.3 for an early metal's d and 0.7 for a metal's p."}, "notes": ["Our DFT code projects the states on free atoms' orbitals, made orthogonal by Löwdin's method, and our own script averages over energy, so counts and shares are approximate.", "A shell's centre is the mean energy of the middle 80% of its filled states, over all its element's atoms, and its marks are the means around their 10% and 90% points. Its count includes its share of the bonds, so a formally empty shell has one too.", "In our tests against measurement (in arXiv:1505.05245 and arXiv:2007.11150), r²SCAN put the d states of Zn and Cd 1.6 to 3.2 eV too high.", "Energies are from the Fermi level, and states are counted down to −12 eV, or −17 for Ti 3d and Zn 3d. A shell may have gaps between its marks, so its centre is a mean and needn't be a level. Weight in a distant band can pull a mark far out, and the centre too.", "Densities of states are of both spins, and are converged to about 5%, except beside narrow peaks and in dips. Those at the Fermi level are averaged over about 0.1 eV, so beside a steep edge they take in its tail.", "The rest of the states lies in shells that aren't named, such as most elements' outer s, or in no orbital, as between the atoms. Most metals' empty p shells aren't projected on, so their neighbours' counts and shares take in part of that weight.", "These states are calculated without spin–orbit coupling, which would split Ir 5d."], "structure": {"cell": {"a": 4.385, "b": 13.172, "c": 6.278}, "sites": [["Ti", "4k", 0, 0, 0.2508], ["Ti", "8n", 0, 0.3349, 0.248], ["Ir", "2b", 0.5, 0, 0], ["Zn", "2c", 0.5, 0, 0.5], ["Zn", "4i", 0, 0.1671, 0], ["Zn", "4j", 0, 0.1698, 0.5]], "relaxed_in": "r²SCAN", "starting_structure": "a calculated one from the Alexandria database"}, "values": {"filled_shells": {"Ti 3d": {"electrons_per_atom": 3.1, "centre_eV": -1.87, "lower_mark_eV": -5.0, "upper_mark_eV": -0.5}, "Ir 5d": {"electrons_per_atom": 8.0, "centre_eV": -3.87, "lower_mark_eV": -5.0, "upper_mark_eV": -2.6}, "Zn 3d": {"electrons_per_atom": 9.9, "centre_eV": -7.62, "lower_mark_eV": -7.8, "upper_mark_eV": -7.3}}, "states_at_the_fermi_level_per_eV_per_atom": 0.56, "mean_states_per_eV_per_atom_in_ranges_from_the_fermi_level": {"−1.5 to 0 eV": 0.68, "−0.3 to 0 eV": 0.31, "0 to 0.3 eV": 0.95, "0 to 1.5 eV": 1.28}, "shares_at_the_fermi_level_percent": {"Ti 3d": 85, "Ir 5d": 5, "Zn 3d": 1, "the rest": 9}, "states_at_the_fermi_level_per_eV_per_atom_of_its_element": {"Ti 3d": 0.96, "Ir 5d": 0.32, "Zn 3d": 0.013}}, "ground_state": {"method": "r²SCAN", "program": "our DFT code", "energy_above_hull_meV_per_atom": 44, "magnetic_order": "none"}, "notes_on_the_results": {"notes": ["Within 1.5 eV of the Fermi level the density of states, per eV and atom and averaged over about 0.1 eV, is highest (1.46) at +1.00 eV. Within 1.5 eV of the Fermi level it is lowest (0.19) at −0.25 eV."]}, "run_times": {"this_property": ["Our DFT code, r²SCAN single point with density of states (12 atoms, 486 k-points, 2,816-point k-mesh for the density of states): 41 s on 16 vCPUs (AMD EPYC)."]}}